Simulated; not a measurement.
{"formula": "CuSiO3·H2O", "space_group": "R-3", "property": "the elastic constants, and the bulk, shear and Young's moduli", "method": {"name": "small strains, starting from the crystal as relaxed in rev-vdW-DF2", "program": "VASP 6.6.1", "run_in": "rev-vdW-DF2", "as_run": ["VASP strained the relaxed crystal, in rev-vdW-DF2."], "in_general": "The cell is strained slightly along each independent direction, its atoms are relaxed, and the elastic constants are read from the stresses, in the ground state's own method and magnetic order. The moduli are Hill's means for a dense polycrystal at 0 K. They say how a perfect crystal gives at first, and nothing of when it yields or breaks. Our DFT code, VASP or ABINIT gives the forces and stresses, and our own scripts fit the constants to them. Outside our DFT code they also relax the atoms, and they correct VASP's stress for its cutoff."}, "notes": ["VASP strained the relaxed crystal, in rev-vdW-DF2."], "structure": {"cell": {"a": 14.663, "c": 7.798}, "sites": [["Cu", "18f", 0.0029, 0.4053, 0.4341], ["H", "18f", 0.0265, 0.1505, 0.9589], ["H", "18f", 0.0619, 0.889, 0.1923], ["Si", "18f", 0.0422, 0.8247, 0.5418], ["O", "18f", 0.021, 0.7195, 0.4353], ["O", "18f", 0.0467, 0.8659, 0.0718], ["O", "18f", 0.0657, 0.5578, 0.3835], ["O", "18f", 0.0713, 0.1806, 0.4159]], "relaxed_in": "rev-vdW-DF2", "starting_structure": "a measured one from the Crystallography Open Database"}, "values": {"bulk_modulus_in_GPa": 91, "shear_modulus_in_GPa": 39, "Young's_modulus_in_GPa": 103}, "notes_on_the_results": {"notes": ["Elastic constants in GPa (atoms relaxed under strains of about 1%, x along a and y in the plane of a and b, averaged over magnetic domains): C₁₁ = 146, C₁₂ = 68.4, C₁₃ = 57.5, C₃₃ = 159, C₄₄ = 38.8, C₁₄ = 10.7, C₁₅ = 5.0.", "A polycrystal, by Hill's mean: bulk modulus 90.8 GPa, shear modulus 39.2 GPa, Young's modulus 103 GPa, Poisson's ratio 0.31."]}, "run_times": {"this_calculation": ["The learned potential PET-OMat, finite-difference Hessian to precondition DFT's relaxation, 13 runs (48 atoms): 22 to 49 s each on 4 vCPUs (AMD EPYC), summing to 8.5 min.", "VASP, rev-vdW-DF2 relaxation in a fixed cell for the elastic constants, 13 runs (48 atoms, 150 k-points, spin-polarised): from 51 min (1 step) to 3.0 h (3 steps) on 32 vCPUs, summing to 26 h.", "VASP, rev-vdW-DF2 single point for the elastic constants (48 atoms, 150 k-points, spin-polarised): 47 min on 32 vCPUs (AMD EPYC).", "Together these used 869 vCPU-hours."]}}